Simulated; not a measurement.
{"formula": "Cr2Se3S", "space_group": "P3m1", "property": "lattice thermal conductivity", "of": {"temperature_K": 600}, "method": {"name": "the phonons' Boltzmann equation with three-phonon, four-phonon and isotope scattering but none by spins, and wave-like tunnelling between branches, on forces from r²SCAN+rVV10", "program": "The DFT code, phono3py 4.13 and FourPhonon 1.3, with our own scripts for the force constants", "known_error": "In our test of r²SCAN+rVV10 near 300 K on 14 crystals of layers or chains, and none of molecules, it was typically a factor of 1.4 from the measured value, and mostly too high. None of those was a metal or a magnet, or held hydrogen."}, "notes": ["Se and S are ordered here on sites with like surroundings, over which a real sample may mix them at random. The conductivity is the ordered model's. Scattering by disorder is left out, so the disordered alloy's may be several times lower, above all where it mixes unlike masses.", "The conductivity is a mean over directions, for the perfect lattice as it is at 0 K, whether or not that survives to this temperature.", "The force constants were fitted to the forces in 46 randomly displaced supercells, without the long-range forces of Born charges, for which the crystal's gap in r²SCAN+rVV10 is too narrow.", "Across weak bonds the value is the least sure: in three layered crystals, other random supercells moved it by 11 to 24%, and the ratio of the best direction to the worst by up to 37%.", "The strongest bonds set the cubic forces' share, which says little of a loosely held atom.", "The carriers' medians are weighted by the heat that each mode carries, and that of the free path needn't be the product of the other two. These medians follow whichever modes still carry the heat, so more scattering can raise them.", "The carriers' speed along a direction is only its part that way, and the figures that name no direction are of the mean.", "Branches are counted from the lowest at each wavevector.", "The phonons' mesh has 2,205 wavevectors, and a listed mode's share of the heat is that of all its equivalent wavevectors together. The modes nearest Γ also stand for the longer waves that the mesh misses, so their shares, and those of the lowest frequencies, depend on the mesh.", "The grains' walls are taken to scatter every phonon. The values by axis within one grain include tunnelling.", "An element's sites are numbered in the order in which the structure lists them.", "The heat capacity and the diffusivity too are the vibrations' alone.", "Wavevectors q are in the reciprocal axes of the conventional cell.", "The remaining notes are on the crystal's structure and ground state.", "r²SCAN+rVV10 can choose the wrong magnetic order, or give one to a crystal that really has none."], "caution": "The crystal's structure or ground state is in some doubt; see the notes after the results.", "values": {"conductivity_W_per_m_K": 13, "conductivity_by_axis_W_per_m_K": {"a": 19, "b": 19, "c": 0.71}, "isotopically_pure_conductivity_W_per_m_K": 13, "conductivity_in_100_nm_grains_W_per_m_K": 8.2, "conductivity_by_axis_within_one_100_nm_grain_W_per_m_K": {"a": 12, "b": 12, "c": 0.38}, "frequency_below_which_heat_is_carried_in_100_nm_grains_cm-1": {"50%": 79, "90%": 127}, "percent_of_heat_by_the_lowest_three_branches_in_100_nm_grains": 53, "lattice_thermal_diffusivity_mm2_per_s": 6.3, "isochoric_heat_capacity_MJ_per_m3_K": 2.08, "heat_carriers": {"median_free_path_nm": 49, "median_speed_km_per_s": 2.8, "median_lifetime_ps": 14, "percent_of_heat_capacity_that_carries_half_the_heat": 3.5}, "heat_carriers_along_the_best_direction": {"median_speed_km_per_s": 2.5, "median_lifetime_ps": 14, "percent_of_heat_capacity_that_carries_half_the_heat": 2.2}, "heat_carriers_along_the_worst_direction": {"median_speed_km_per_s": 1.5, "median_lifetime_ps": 37, "percent_of_heat_capacity_that_carries_half_the_heat": 0.06}, "frequency_below_which_heat_is_carried_cm-1": {"50%": 70, "90%": 119}, "percent_of_heat_by_frequency_cm-1": {"0 to 20": 6, "20 to 40": 18, "40 to 60": 19, "60 to 80": 19, "80 to 100": 19, "100 to 120": 10, "120 to 140": 6, "over 140": 4}, "percent_of_heat_by_branch": {"1": 20, "2": 17, "3": 17, "4": 15, "5": 17, "6": 11, "7 to 18": 3}, "modes_that_carry_the_most_heat": [{"branch": 3, "at": "q = (1/21, 0, 0)", "equivalent_wavevectors": 6, "frequency_cm-1": 28, "speed_km_per_s": 4.8, "lifetime_ps": 110, "percent_of_heat": 4.0}, {"branch": 4, "at": "q = (1/21, 0, 1/5)", "equivalent_wavevectors": 6, "frequency_cm-1": 29, "speed_km_per_s": 4.6, "lifetime_ps": 78, "percent_of_heat": 2.3}, {"branch": 2, "at": "q = (1/21, 0, 0)", "equivalent_wavevectors": 6, "frequency_cm-1": 17, "speed_km_per_s": 2.9, "lifetime_ps": 160, "percent_of_heat": 2.3}, {"branch": 4, "at": "q = (0, 1/21, 1/5)", "equivalent_wavevectors": 6, "frequency_cm-1": 29, "speed_km_per_s": 4.6, "lifetime_ps": 67, "percent_of_heat": 1.9}, {"branch": 5, "at": "q = (1/21, 1/21, 1/5)", "equivalent_wavevectors": 12, "frequency_cm-1": 48, "speed_km_per_s": 4.4, "lifetime_ps": 24, "percent_of_heat": 1.1}, {"branch": 2, "at": "q = (0, 1/21, 1/5)", "equivalent_wavevectors": 6, "frequency_cm-1": 18, "speed_km_per_s": 2.8, "lifetime_ps": 75, "percent_of_heat": 0.8}, {"branch": 5, "at": "q = (1/21, 1/21, 2/5)", "equivalent_wavevectors": 12, "frequency_cm-1": 49, "speed_km_per_s": 4.2, "lifetime_ps": 20, "percent_of_heat": 0.7}, {"branch": 2, "at": "q = (1/21, 0, 1/5)", "equivalent_wavevectors": 6, "frequency_cm-1": 18, "speed_km_per_s": 2.7, "lifetime_ps": 64, "percent_of_heat": 0.7}], "heat_capacity_weighted_anharmonic_linewidth_percent_of_frequency": 1.4, "cubic_forces_at_classical_thermal_displacements_percent_of_harmonic": 23, "four_phonon_percent_of_heat_carrying_phonons_scattering": 9, "tunnelling_percent_of_conductivity": 0}, "structure": {"cell": {"a": 3.259, "c": 12.705}, "sites": [["Cr", "1a", 0, 0, 0], ["Cr", "1a", 0, 0, 0.4841], ["Se", "1b", "1/3", "2/3", 0.1244], ["Se", "1b", "1/3", "2/3", 0.8756], ["Se", "1c", "2/3", "1/3", 0.6109], ["S", "1c", "2/3", "1/3", 0.3748]], "relaxed_in": "r²SCAN+rVV10", "starting_structure": "a calculated one from the Open Quantum Materials Database"}, "ground_state": {"method": "r²SCAN+rVV10", "program": "dft", "energy_above_hull_meV_per_atom": 182, "magnetic_order": "antiferromagnetic"}, "notes_on_the_results": {"notes": ["The forces are those of the antiferromagnetic state that was calculated, at 0 K. Its spins then have less symmetry than the crystal, so the fit averages the force constants over their domains, and misses the harmonic forces by 6.5%. Heat that the spins carry is left out, and so is their scattering of phonons. That scattering would lower the lattice's part, above all where the spins are disordered. In our test at 300 K, MnF₂, MnO and MnTe, and NiO and Fe₂O₃ with a U, came out at 0.7 to 1.4 times their measured conductivities, but Cr₂O₃ at 3.4 times.", "The conductivity would be 13% higher without four-phonon scattering, and 17% lower in the relaxation-time approximation.", "Our own correction for the longest sound waves, which phono3py's mesh samples poorly, gives 5% of the conductivity.", "By the fitted force constants, the lowest optical mode at Γ is 22 cm⁻¹, moving the atoms mostly perpendicular to c, with 60% of its kinetic energy on Se (28% on Se3 and 17% on Se2), 29% on Cr (18% on Cr2 and 11% on Cr1) and 11% on S; and the lowest mode of the waves that double the cell, at A, is 14 cm⁻¹, moving the atoms mostly perpendicular to c, with 72% of its kinetic energy on Se (34% on Se1 and 33% on Se2) and 26% on Cr (22% on Cr1). Under 40 cm⁻¹ the fit can be off by tens of cm⁻¹, and can hide a weak instability. A mode can be low because its atoms are heavy, so these shares needn't show which atom is held most loosely.", "A separate calculation of its harmonic spectrum, by frozen waves, found no imaginary mode at its own wavevectors.", "The remaining notes are on the crystal's structure and ground state.", "A non-collinear magnetic order, of which none was calculated, is likely to be lower.", "In its magnetic order, a distortion strains the crystal by up to 0.8% and shifts atoms by up to 0.02 Å, which is averaged out in the structure that is given.", "Calculated moments can open a gap as narrow as this crystal's in one that is really a metal, as r²SCAN's do in TaSe₂, though a real gap may also be wider."]}, "run_times": {"this_property": ["Drawing of randomly displaced supercells: 2 s on 4 vCPUs (AMD EPYC).", "r²SCAN+rVV10 single point, 50 runs (spin-polarised): from 76 s (72 atoms, 12 k-points) to 11 min (120 atoms, 36 k-points) on 16 vCPUs (AMD EPYC), summing to 2.6 h.", "phono3py and FourPhonon, phonon Boltzmann transport with three-phonon scattering and randomly sampled four-phonon processes, after a fit of force constants to given forces (6 atoms, 2,205 three-phonon q-points): 3.8 min on 16 vCPUs (AMD EPYC).", "Together these used 42 vCPU-hours."]}}